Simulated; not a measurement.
{"formula": "LaY2Se3", "space_group": "P-3m1", "property": "relaxed structure and formation energy", "method": {"name": "r²SCAN+rVV10", "program": "dft", "known_error": "On compounds with a large volume per atom in our tests, it missed measured formation enthalpies by 0.06 eV per atom and volumes by 1.7% on average. Its competing phases and elements may have used one too. Put on one zero, their energies agreed within 0.13 meV per atom in nine of ten, but about one magnetic run in fifty ended in another state."}, "notes": ["A learned potential took the relaxation's first steps, and DFT finished it. No distortion of lower symmetry was looked for, except any that an order of spins or orbitals brings, so the crystal may be unstable against one.", "The hull is built from a list of measured and predicted phases of these elements, in the same method. Most of those were relaxed by a learned potential and then loosely by DFT, which in a few left the potential's cell as it was.", "In our tests the cohesive energies of 22 transition metals missed by 0.4 eV per atom on average, and a compound carries its elements' errors in proportion.", "The states at the Fermi level are averaged over about 0.1 eV.", "A label such as Se1 counts that element's sites, in the structure's order.", "The formation energy is relative to double hcp La, hcp Y (ferromagnetic in r²SCAN+rVV10, unlike the real metal; the moments lower that metal by about 40 meV per Y atom) and trigonal Se.", "Our list of phases has no other structure of this formula, so none was compared."], "structure": {"cell": {"a": 4.113, "c": 10.257}, "sites": [["La", "1a", 0, 0, 0], ["Y", "2d", "1/3", "2/3", 0.3375], ["Se", "1b", 0, 0, 0.5], ["Se", "2d", "1/3", "2/3", 0.8161]], "relaxed_in": "r²SCAN+rVV10", "before_relaxation": {"source": "a calculated one from the Open Quantum Materials Database", "space_group": "P-3m1", "cell": {"a": 4.13, "c": 10.31}, "sites": [["La", "1a", 0, 0, 0], ["Y", "2d", "1/3", "2/3", 0.3372], ["Se", "1b", 0, 0, 0.5], ["Se", "2d", "1/3", "2/3", 0.8176]]}}, "values": {"formation_energy_eV_per_atom": -2.124, "energy_above_hull_meV_per_atom": 0, "cohesive_energy_eV_per_atom": 5.63, "band_gap_eV": 0.0, "states_at_fermi_level_per_eV_per_atom": 0.53, "unenhanced_sommerfeld_coefficient_mJ_per_K2_per_mol_of_atoms": 1.24, "density_g_per_cm3": 6.12, "volume_Å3_per_atom": 25.05, "magnetic_order": "none", "dimensions_of_bonding": 3, "is_polar": false, "nearest_neighbours_Å": {"Y–Se": 2.85, "La–Se": 3.03}, "neighbours": {"La": "6 Se at 3.03 Å [LaSe₆ octahedron, angles 85 to 95°]", "Y": "6 Se (3 at 2.85 and 3 at 2.90 Å) [YSe₆ octahedron]", "Se1": "6 Y at 2.90 Å", "Se2": "3 Y at 2.85 Å and 3 La at 3.03 Å"}, "lowest_mixture_of_other_formulas": [{"formula": "LaYSe2", "space_group": "R-3m", "share_of_atoms": 0.667, "formation_energy_eV_per_atom": -2.164, "structure_is_by_analogy": true}, {"formula": "YSe", "space_group": "Fm-3m", "share_of_atoms": 0.333, "formation_energy_eV_per_atom": -2.041, "structure_is_from": "the Materials Project"}], "energy_above_that_mixture_meV_per_atom": -1}, "notes_on_the_results": {"notes": ["Through its 6 Se, La shares edges with 6 La and 6 Y, and corners with 6 Y. Through its 6 Se, Y shares edges with 3 La and 9 Y, and corners with 3 La and 3 Y (Y–Se–Y 180°).", "The relaxed crystal is itself among the listed phases, one from OQMD.", "No lower state came from starting with parallel or opposed spins."]}, "run_times": {"relaxation_and_ground_state": ["The learned potential PET-MAD, first guess at the structure, which DFT may not use (6 atoms): 10 s on 4 vCPUs (Intel Xeon).", "r²SCAN+rVV10 single point, 7 runs (6 atoms): from 7 s (243 k-points, light settings) to 18 s (243 k-points, spin-polarised, light settings) on 4 vCPUs (AMD EPYC), summing to 84 s.", "r²SCAN+rVV10 single point, 3 runs (12 atoms, 144 k-points, spin-polarised, light settings): 7 to 16 s each on 16 vCPUs (AMD EPYC), summing to 33 s.", "r²SCAN+rVV10 relaxation (6 atoms, 243 k-points, 5 steps): 16 s on 4 vCPUs (AMD EPYC).", "r²SCAN+rVV10 relaxation (6 atoms, 576 k-points, 5 steps): 10 s on 16 vCPUs (AMD EPYC).", "r²SCAN+rVV10 single point with band energies (6 atoms, 400 k-points, bands at 192 k-points): 9 s on 16 vCPUs (AMD EPYC).", "Together these used 21 vCPU-minutes."]}}